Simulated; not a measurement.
{"formula": "BaPdRuO6", "space_group": "P312", "property": "orbital make-up of the electronic states", "method": {"name": "r²SCAN, with Löwdin's projections of the states", "program": "our DFT code", "known_error": "In our tests on 61 crystals, our DFT code and VASP agreed within 0.05 eV on a centre and 1 point on a share nine times in ten, but another choice of orbitals often changes a share by 10 to 60% of itself, and typically moves a centre by 0.1 eV, or by 0.3 for an early metal's d and 0.7 for a metal's p."}, "notes": ["Our DFT code projects the states on free atoms' orbitals, made orthogonal by Löwdin's method, and our own script averages over energy, so counts and shares are approximate.", "A shell's centre is the mean energy of the middle 80% of its filled states, over all its element's atoms, and its marks are the means around their 10% and 90% points. Its count includes its share of the bonds, so a formally empty shell has one too.", "What a shell has below the lowest energy that is counted, as in the 2s bands of N, O and F, is left out, so its count can be short.", "Energies are from the Fermi level, and states are counted down to −12 eV, or −17 for Ba 5p. A shell may have gaps between its marks, so its centre is a mean and needn't be a level. Weight in a distant band can pull a mark far out, and the centre too.", "Densities of states are of both spins, and are converged to about 5%, except beside narrow peaks and in dips. Those at the Fermi level are averaged over about 0.1 eV, so beside a steep edge they take in its tail.", "The rest of the states lies in shells that aren't named, such as most elements' outer s, or in no orbital, as between the atoms. Most metals' empty p shells aren't projected on, so their neighbours' counts and shares take in part of that weight.", "The empty d shell of Ba is projected on for the shares, and not for the counts.", "The d shell of Ba is wide enough to take in part of the neighbours' states, so its weight at the Fermi level can be too high.", "These states are calculated without spin–orbit coupling, which would split Ba 5p.", "The remaining notes are on the crystal's structure and ground state.", "Without a U, r²SCAN can turn an insulating oxide or halide with moments into a metal.", "r²SCAN can give a metal moments that are too large, or that the real one lacks, and can choose the wrong order."], "caution": "The crystal's structure or ground state is in some doubt; see the notes after the results.", "structure": {"cell": {"a": 5.226, "c": 5.678}, "sites": [["Ba", "1a", 0, 0, 0], ["Pd", "1d", "1/3", "2/3", 0.5], ["Ru", "1f", "2/3", "1/3", 0.5], ["O", "6l", 0.3882, 0.0092, 0.6896]], "relaxed_in": "r²SCAN", "starting_structure": "a calculated one from the Alexandria database"}, "values": {"filled_shells": {"Ba 5p": {"electrons_per_atom": 5.9, "centre_eV": -11.19, "lower_mark_eV": -11.3, "upper_mark_eV": -10.0}, "Pd 4d": {"electrons_per_atom": 7.8, "centre_eV": -4.41, "lower_mark_eV": -6.7, "upper_mark_eV": -1.2}, "Ru 4d": {"electrons_per_atom": 5.5, "centre_eV": -4.82, "lower_mark_eV": -6.8, "upper_mark_eV": -0.8}, "O 2p": {"electrons_per_atom": 4.9, "centre_eV": -3.41, "lower_mark_eV": -6.4, "upper_mark_eV": -1.2}}, "states_at_the_fermi_level_per_eV_per_atom": 0.31, "mean_states_per_eV_per_atom_in_ranges_from_the_fermi_level": {"−1.5 to 0 eV": 0.48, "−0.3 to 0 eV": 0.34, "0 to 0.3 eV": 0.3, "0 to 1.5 eV": 0.3}, "shares_at_the_fermi_level_percent": {"O 2p": 55, "Ru 4d": 33, "Pd 4d": 7, "Ba 5d": 2, "the rest": 4}, "states_at_the_fermi_level_per_eV_per_atom_of_its_element": {"Ba 5d": 0.044, "Pd 4d": 0.18, "Ru 4d": 0.91, "O 2p": 0.25}}, "ground_state": {"method": "r²SCAN", "program": "our DFT code", "energy_above_hull_meV_per_atom": 43, "magnetic_order": "ferromagnetic"}, "notes_on_the_results": {"notes": ["Within 1.5 eV of the Fermi level the density of states, per eV and atom and averaged over about 0.1 eV, is highest (0.82) at −1.10 eV. Unaveraged, it is under 0.002, as in a gap or a very light band, from about +1.33 to +1.58 eV.", "The remaining notes are on the crystal's structure and ground state.", "A distortion to a lower symmetry strains the crystal by up to 1.0% and shifts atoms by up to 0.03 Å, which is averaged out in the structure that is given.", "The ground state leaves out spin–orbit coupling, which is strong on Ru, and can change or remove the moments, and with them the order and any gap."]}, "run_times": {"this_property": ["Our DFT code, r²SCAN single point with density of states, 2 runs (9 atoms, 384 k-points, 2,700-point k-mesh for the density of states, spin-polarised): 91 s each on 16 vCPUs (AMD EPYC).", "Of these, the runs added for the analysis of the shells (methods run: r²SCAN) used 24 vCPU-minutes.", "Of these, the runs added for the analysis of the Fermi level (methods run: r²SCAN) used 24 vCPU-minutes.", "A calculation may also rest on runs that weren't added for it."]}}